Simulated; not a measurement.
{"formula": "La2Ni4GaSn3", "space_group": "P-4m2", "property": "Bader charges", "method": {"name": "r²SCAN, with Bader's analysis of the density", "program": "our DFT code", "known_error": "In our tests on over 100 crystals, our DFT code's and VASP's mean charges of an element differed by 0.01 e in the median, and by about 0.3 e at most, in perchlorates, where our DFT code's match a calculation with all the electrons."}, "notes": ["Sites are numbered by element in the order of the structure's list, and are given only where an element's atoms differ by 0.05 e or more.", "A Bader charge is not an oxidation state: in a salt it's usually smaller, and in an alloy it also counts how the atoms share the space.", "Our own script averages the atoms' charges, and gives any maximum of the density on a bond between two like atoms of a non-metal or metalloid to those atoms.", "Electrons between the atoms, as in an electride, count as an atom's unless the density has a maximum there.", "The values leave out spin–orbit coupling."], "structure": {"cell": {"a": 4.403, "c": 10.129}, "sites": [["La", "2g", 0, 0.5, 0.2484], ["Ni", "1a", 0, 0, 0], ["Ni", "1b", 0.5, 0.5, 0], ["Ni", "2g", 0, 0.5, 0.6227], ["Ga", "1c", 0.5, 0.5, 0.5], ["Sn", "1d", 0, 0, 0.5], ["Sn", "2g", 0, 0.5, 0.8735]], "relaxed_in": "r²SCAN", "starting_structure": "a calculated one from the Alexandria database"}, "values": {"mean_charges_e": {"La": 1.54, "Ni": -0.59, "Ga": -0.09, "Sn": -0.2}, "charges_of_unlike_sites_e": {"Ni1": -0.49, "Ni2": -0.49, "Ni3": -0.7, "Sn1": -0.12, "Sn2": -0.24}, "mean_basin_volumes_Å3": {"La": 22.1, "Ni": 16.6, "Ga": 17.9, "Sn": 22.6}}, "ground_state": {"method": "r²SCAN", "program": "our DFT code", "energy_above_hull_meV_per_atom": 16, "magnetic_order": "none"}, "run_times": {"this_property": ["Our DFT code, r²SCAN single point with Bader charges (10 atoms, 432 k-points): 58 s on 4 vCPUs (AMD EPYC)."]}}